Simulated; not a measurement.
{"formula": "Cu6TaNbSe8", "space_group": "F-43m", "property": "point defect", "of": {"defect": "interstitial H"}, "method": {"name": "HSE06 supercell at one k-point, with the atoms held where r²SCAN left them after a search in PBEsol, and corrected for its size", "program": "VASP 6.6.1, with our DFT code for the band gap and the permittivities, and pydefect 0.10.1 for the correction", "known_error": "Hydrogen's levels were 0.09 eV from measured ones on average in eight semiconductors."}, "notes": ["Only its likeliest places were calculated, so a lower one may have been missed. Only the nearest neighbours are listed, so longer bonds may be left out.", "The remaining notes are on the crystal's structure and ground state.", "r²SCAN puts Cu's and Ag's filled d levels too high, so such a compound's gap is typically 0.6 to 1.1 eV too narrow, and can close."], "structure": {"cell": {"a": 11.33}, "sites": [["Cu", "24f", 0.2503, 0, 0], ["Ta", "4a", 0, 0, 0], ["Nb", "4b", 0.5, 0.5, 0.5], ["Se", "16e", 0.1245, 0.1245, 0.1245], ["Se", "16e", 0.6247, 0.6247, 0.6247]], "relaxed_in": "r²SCAN", "starting_structure": "a calculated one from the Materials Project"}, "values": {"host_band_gap_eV": 2.3, "stable_charges": [1, 0, -1], "transition_levels": [{"charges": "+1/0", "above_valence_band_eV": 1.03, "below_conduction_band_eV": 1.27}, {"charges": "0/-1", "above_valence_band_eV": 1.34, "below_conduction_band_eV": 0.96}]}, "ground_state": {"method": "r²SCAN", "program": "our DFT code", "energy_above_hull_meV_per_atom": 0, "magnetic_order": "none"}, "notes_on_the_results": {"notes": ["Charges from +1 to −1 were calculated, in a supercell of 64 atoms whose images lie 11.3 Å apart. There, at one mean-value k-point, away from Γ, VASP relaxed 13 defect structures with PBEsol, and then, with r²SCAN, the best at each charge that the defect held. A relaxation stops, often at its first step in the second functional, once it is predicted to gain under 4 meV more in the first or 8 meV in the second, and that gain is counted. One that runs out of steps may have up to 50 meV left. The size correction (after Kumagai and Oba) uses a static permittivity of 7.0.", "VASP then ran HSE06 on three of the defect's structures and on the perfect cell, with the atoms held. Those are the states that were stable in r²SCAN or might become so, and the hybrid hasn't tested any other charge. The valence-band top is the perfect cell's highest level, moved by r²SCAN's step from its k-point to the true top, and the gap of 2.3 eV is HSE06's by our DFT code. These values leave out spin–orbit coupling, which narrows the ground state's gap by 0.02 eV.", "As the Fermi level rises through the gap, the defect's charge goes from +1 to 0, then −1. (+1/0) lies 1.03 eV above the valence-band top and 1.27 eV below the conduction-band bottom. (0/−1) lies 1.34 eV above the valence-band top and 0.96 eV below the conduction-band bottom.", "Counting from the valence-band top, the study from r²SCAN's energies, in the same gap, has (+1/0) at 0.94 eV; (0/−1) at 1.46 eV.", "At a charge of +1, it has 1 Se at 1.55 Å and 1 Cu at 1.70 Å. At a charge of 0, with one unpaired electron and 64% of the atoms' spin on one Cu, two Se and one H, it has 1 Cu at 1.64 Å and 1 Ta at 1.94 Å. At a charge of −1, it has 1 Ta at 1.80 Å."]}, "run_times": {"this_property": ["Our DFT code, r²SCAN single point (16 atoms, 3×3×3 k-mesh): 14 s on 4 vCPUs (AMD EPYC).", "Our DFT code, HSE06 single point with band energies (16 atoms, 3×3×3 k-mesh, bands at 1 k-point): 56 s on 16 vCPUs (AMD EPYC).", "Our DFT code, r²SCAN single point with band energies (16 atoms, 4×4×4 k-mesh, bands at 4 k-points): 25 s on 4 vCPUs (AMD EPYC).", "Our DFT code, r²SCAN DFPT Γ-point phonons, permittivity and Born charges with their ground state (16 atoms, 4×4×4 k-mesh, further k-points of its own for the field's response): 63 s on 16 vCPUs (AMD EPYC).", "pydefect, finite-size charge corrections, 15 runs: 2 to 3 s each on 4 vCPUs, summing to 36 s.", "Its runs, timed or not, include those on the perfect crystal, and the semilocal search for the defect's structures."]}}